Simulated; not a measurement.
{"formula": "NaTl2USe4", "space_group": "P2/m", "property": "band gap", "method": {"name": "HSE06, without phonons or spin–orbit coupling", "program": "dft", "known_error": "We have no test on such magnets, and in our tests on four magnetic dioxides of actinides HSE06 missed the measured gap by 0.3 eV on average."}, "notes": ["Whether the gap is direct is judged in the zone of the magnetic cell, which is twice as large as the crystal's primitive cell and folds its bands.", "Spin–orbit coupling, which is left out, splits a partly filled f shell, and may change this gap markedly.", "The remaining notes are on the crystal's structure and ground state.", "A partly filled 5f shell has several states in r²SCAN, and a calculation can end in one that is up to 0.1 eV per atom above the lowest, with another gap and another ranking of the magnetic orders.", "The ground state's moments on uranium are the spins alone, without the orbital moments that spin–orbit coupling brings. The real moments on uranium, and their order, may be quite different, or they may vanish.", "r²SCAN puts the filled 5f levels of uranium too high and the empty ones too low, so the real gap may be much wider than r²SCAN's.", "r²SCAN+rVV10 can choose the wrong magnetic order, or give one to a crystal that really has none."], "structure": {"cell": {"a": 7.124, "b": 4.215, "c": 7.922, "beta": 107.13}, "sites": [["Na", "1a", 0, 0, 0], ["Tl", "1f", 0, 0.5, 0.5], ["Tl", "1g", 0.5, 0, 0.5], ["U", "1e", 0.5, 0.5, 0], ["Se", "2m", 0.2806, 0, 0.7954], ["Se", "2n", 0.2659, 0.5, 0.209]], "relaxed_in": "r²SCAN+rVV10", "starting_structure": "a calculated one from the Alexandria database"}, "values": {"band_gap_eV": 1.17, "gap_type": "indirect", "least_direct_gap_eV": 1.33, "band_gap_with_spin_orbit_eV": null}, "ground_state": {"method": "r²SCAN+rVV10", "program": "dft", "energy_above_hull_meV_per_atom": 17, "band_gap_eV": 0.51, "band_gap_with_spin_orbit_eV": 0.38, "magnetic_order": "antiferromagnetic"}, "notes_on_the_results": {"notes": ["HSE06 with spin–orbit coupling isn't set up here for magnets. The change that the coupling makes in r²SCAN+rVV10 would leave a gap of 1.04 eV, but what it does to this partly filled shell there needn't hold in HSE06."]}, "run_times": {"this_property": ["HSE06 single point with band energies (16 atoms, 3×3×3 k-mesh, bands at 7 k-points, spin-polarised): 26 min on 16 vCPUs (Intel Xeon).", "HSE06 single point with band energies (16 atoms, 3×3×3 k-mesh, bands at 7 k-points, spin-polarised): 13 min on 32 vCPUs (Intel Xeon).", "PBEsol+U single point, 2 runs (16 atoms, 6 k-points, spin-polarised): 18 to 42 s each on 4 vCPUs (Intel Xeon).", "PBEsol+U search for the lowest filling of the orbitals (16 atoms, 6 k-points, spin-polarised, light settings): 5.4 min on 4 vCPUs (Intel Xeon).", "Together these used 14 vCPU-hours."]}}